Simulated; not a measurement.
{"formula": "Nb2V3Fe", "space_group": "P6_3/mmc", "property": "magnetic ordering temperature, exchange couplings and magnons", "method": {"name": "r²SCAN linear response, with a classical Monte Carlo", "program": "The DFT code and UppASD 6.0.2"}, "notes": ["The spins are turned slightly, with all the electrons free to relax, and the energy is mapped on E = −Σ J e·e over pairs of unit vectors, so a positive J favours parallel spins.", "The model leaves out anisotropy, which can hold a collinear order against a small gain.", "The Curie–Weiss temperature is much rougher than an ordering temperature, and can have the wrong sign where couplings compete.", "A coupling's neighbours are the number of such pairs that an atom of its first site has, on average.", "The remaining notes are on the crystal's structure and ground state.", "r²SCAN can give a metal moments that are too large, or that the real one lacks, and can choose the wrong order."], "caution": "Some of these results are doubtful; see the notes after them.", "structure": {"cell": {"a": 5.016, "c": 8.055}, "sites": [["Nb", "4f", "1/3", "2/3", 0.0581], ["V", "6h", 0.8318, 0.6636, 0.25], ["Fe", "2a", 0, 0, 0]], "relaxed_in": "r²SCAN", "starting_structure": "a calculated one from the Open Quantum Materials Database"}, "values": {"curie_temperature_K": null, "mean_field_temperature_K": null, "curie_weiss_temperature_K": 85, "model_keeps_the_order": false, "magnon_bandwidth_meV": null, "mean_spins_by_hirshfeld_partitioning_μB": {"Fe": 1.66}, "chief_couplings": [{"pair": "Fe–Fe", "distance_Å": 4.03, "neighbours": 2, "J_meV": -7.31}, {"pair": "Fe–Fe", "distance_Å": 5.02, "neighbours": 6, "J_meV": 1.58}, {"pair": "Fe–Fe", "distance_Å": 6.43, "neighbours": 12, "J_meV": 1.89}, {"pair": "Fe–Fe", "distance_Å": 8.06, "neighbours": 2, "J_meV": -1.62}, {"pair": "Fe–Fe", "distance_Å": 8.69, "neighbours": 6, "J_meV": -1.54}, {"pair": "Fe–Fe", "distance_Å": 9.49, "neighbours": 12, "J_meV": 0.45}, {"pair": "Fe–Fe", "distance_Å": 10.03, "neighbours": 6, "J_meV": 1.42}]}, "ground_state": {"method": "r²SCAN", "program": "dft", "energy_above_hull_meV_per_atom": 0, "magnetic_order": "ferromagnetic"}, "notes_on_the_results": {"notes": ["In this calculation it is a metal. The moment on V (0.24 μB) counts as induced, and not as a spin. Induced moments are by Hirshfeld's partitioning. The spins of Fe are given the atoms' own moments, by Hirshfeld's partitioning, since the DFT code's figure for the moment that turns with each is much smaller, or of the other sign. The magnons depend on that choice, and are rough.", "All of one atom's couplings add up to: Fe +21.9 meV. The model fades them out between 12 and 24 Å, and each sum is of the faded ones, though the chief couplings are given whole.", "Cooled in UppASD, the model ends in a spiral or canted state, 4.5 meV per spin below this order. That gain is 29.2% of the cooled state's energy. In that state the Fe–Fe pairs at 4.03 Å that are parallel in this order have a mean cosine of −0.71, and the Fe–Fe pairs at 6.43 Å that are parallel in this order have a mean cosine of +0.24.", "In a classical Monte Carlo (UppASD) the cooled state orders at 86 K, against 120 K in mean field. Since that state isn't the collinear order that was calculated, neither of its temperatures is given as a value. Couplings from small turns may not hold so far from the calculated order, so they suggest only that turning some spins would lower it.", "The response is on a k-mesh of 600 points, with a smearing of 0.1 eV.", "A metal's distant couplings converge slowly. In our test on 142 metals of up to 16 atoms, by the force theorem, a k-mesh 1.5 times as fine, with the couplings faded out by 36 Å, changed the mean-field temperature by a median 1%. It changed those stiffnesses and magnon speeds that we would give as values by a median 3%, and one in ten by over 14%, and it reversed the order's stability against small turns in 9 of the metals."]}, "run_times": {"this_property": ["r²SCAN single point (12 atoms, 108 k-points, spin-polarised, light settings): 14 s on 4 vCPUs (AMD EPYC).", "r²SCAN single point with exchange couplings (12 atoms, 600 k-points, spin-polarised): 7.2 min on 16 vCPUs (Intel Xeon).", "UppASD, classical Heisenberg Monte Carlo temperature scan with the model's ground state (2 spins and 646 couplings per cell, supercells of some thousands of spins): 4.7 min on 2 vCPUs (AMD EPYC).", "Together these used 2.1 vCPU-hours."]}}